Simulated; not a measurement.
{"formula": "Ni3PdSi4", "space_group": "P2_1/m", "property": "orbital make-up of the electronic states", "method": {"name": "r²SCAN, with Löwdin's projections of the states", "program": "our DFT code", "known_error": "In our tests on 61 crystals, our DFT code and VASP agreed within 0.05 eV on a centre and 1 point on a share nine times in ten, but another choice of orbitals often changes a share by 10 to 60% of itself, and typically moves a centre by 0.1 eV, or by 0.3 for an early metal's d and 0.7 for a metal's p."}, "notes": ["Our DFT code projects the states on free atoms' orbitals, made orthogonal by Löwdin's method, and our own script averages over energy, so counts and shares are approximate.", "A shell's centre is the mean energy of the middle 80% of its filled states, over all its element's atoms, and its marks are the means around their 10% and 90% points. Its count includes its share of the bonds, so a formally empty shell has one too.", "Energies are from the Fermi level, and states are counted down to −12 eV, or −17 for Si 3p. A shell may have gaps between its marks, so its centre is a mean and needn't be a level. Weight in a distant band can pull a mark far out, and the centre too.", "Densities of states are of both spins, and are converged to about 5%, except beside narrow peaks and in dips. Those at the Fermi level are averaged over about 0.1 eV, so beside a steep edge they take in its tail.", "The rest of the states lies in shells that aren't named, such as most elements' outer s, or in no orbital, as between the atoms. Most metals' empty p shells aren't projected on, so their neighbours' counts and shares take in part of that weight."], "values": {"filled_shells": {"Ni 3d": {"electrons_per_atom": 8.9, "centre_eV": -3.0, "lower_mark_eV": -4.8, "upper_mark_eV": -1.7}, "Pd 4d": {"electrons_per_atom": 9.2, "centre_eV": -4.88, "lower_mark_eV": -7.1, "upper_mark_eV": -2.6}, "Si 3p": {"electrons_per_atom": 2.8, "centre_eV": -4.65, "lower_mark_eV": -9.0, "upper_mark_eV": -1.4}}, "states_at_the_fermi_level_per_eV_per_atom": 0.27, "mean_states_per_eV_per_atom_in_ranges_from_the_fermi_level": {"−1.5 to 0 eV": 0.31, "−0.3 to 0 eV": 0.26, "0 to 0.3 eV": 0.31, "0 to 1.5 eV": 0.31}, "shares_at_the_fermi_level_percent": {"Ni 3d": 40, "Si 3p": 38, "Pd 4d": 6, "the rest": 16}, "states_at_the_fermi_level_per_eV_per_atom_of_its_element": {"Ni 3d": 0.29, "Pd 4d": 0.13, "Si 3p": 0.21}}, "structure": {"cell": {"a": 5.247, "b": 3.362, "c": 11.474, "beta": 90.28}, "sites": [["Ni", "2e", 0.0026, 0.25, 0.3509], ["Ni", "2e", 0.5063, 0.25, 0.4103], ["Ni", "2e", 0.5079, 0.25, 0.9006], ["Pd", "2e", 0.0063, 0.25, 0.8412], ["Si", "2e", 0.1786, 0.25, 0.5395], ["Si", "2e", 0.2023, 0.25, 0.0392], ["Si", "2e", 0.6615, 0.25, 0.2203], ["Si", "2e", 0.6766, 0.25, 0.6979]], "relaxed_in": "r²SCAN", "starting_structure": "an ordered model of a disordered alloy, made by putting other elements into a structure from the Materials Project or the Crystallography Open Database and relaxing it with the learned potential PET-OMat"}, "ground_state": {"method": "r²SCAN", "program": "our DFT code", "energy_above_hull_meV_per_atom": 32, "magnetic_order": "none"}, "notes_on_the_results": {"notes": ["Within 1.5 eV of the Fermi level the density of states, per eV and atom and averaged over about 0.1 eV, is highest (0.62) at the lower end of that range. Within 1.5 eV of the Fermi level it is lowest (0.25) at −0.30 eV."]}, "run_times": {"this_property": ["Our DFT code, r²SCAN single point with density of states (16 atoms, 231 k-points, 1,560-point k-mesh for the density of states): 45 s on 16 vCPUs (AMD EPYC)."]}}